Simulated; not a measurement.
{"subject": "Diffusion of B along the Σ3 (112)[1-10] symmetric tilt boundary of Al (fcc)", "series": ["Solutes and the host's own atoms diffusing along the Σ3 (112)[1-10] symmetric tilt boundary of Al (fcc), in which the moving element changes", "Diffusion of B along grain boundaries of Al (fcc), in which the boundary changes", "Diffusion of B along the Σ3 (112)[1-10] symmetric tilt boundary of metals, in which the host changes"], "method": "Plane-wave PAW r²SCAN, at a cutoff of 300 eV, with no spin–orbit coupling, zero-point energy, tunnelling or entropy. The periodic cell has 128 sites and one defect, 8.9 Å from its images. Its size is fixed, as are the atoms at its second boundary, 13.4 Å away. The perfect crystal's cell has 108 sites, and meshes that are about as dense. A learned potential proposed the defect's forms and the hops between them, some of several atoms at once, within about 4.5 Å of the boundary. An optimiser of ours then relaxed on r²SCAN's forces the forms that might be lowest, and the forms and saddles of the lowest routes, aiming at 0.03 eV/Å, on 4 k-points and with a Gaussian smearing of 0.25 eV. Those runs had no spin. Hops in which atoms pass from site to site in a ring round the cell were left out. Each relaxed hop was traced from end to end, in steps that move no atom by more than about 1 Å, so a short one may have no points but its ends and its top. No frequencies were calculated. Each energy is a single point on 26 k-points, with a search for lower electronic states, extrapolated from a smearing of 0.15 eV. There the program solves a few k-points and interpolates to the rest, and the search's trials take a coarser mesh. The other methods are such single points on r²SCAN's deciding structures, on 26 k-points, scaled to their own volume of Al: PBEsol (300 eV, lengths × 1.0048) and RPBE (300 eV, lengths × 1.0177). Lengths, charges and moments are r²SCAN's. A route is a chain of hops that carries B on without end, at least partly along the named direction, and its migration barrier is its highest point over that defect's lowest form. Each activation energy counts from the lowest state in its own cell, so where the boundary binds the mover it can have a higher one than the crystal and still carry more. An activation energy adds the cost of forming that defect from the lowest state of B in the same cell, with the host's atoms taken from or given to the perfect crystal. B was made to travel only as an interstitial.", "known_errors": "In random cases without a gap, a second search, twice as hard and on another potential, changed the easiest direction's value by 0.03 eV on average (2% of the mean value), and by over 0.1 eV in 4 of 32, and the other direction's by 0.02 eV on average (1% of the mean value), and by over 0.1 eV in 3 of 32. In tests, mostly of metals' grain boundaries, a new search in a cell of about twice the area changed the easiest direction's value by 0.15 eV on average (8% of the mean value), and by over 0.1 eV in 7 of 12, and the other direction's by 0.13 eV on average (6% of the mean value), and by over 0.1 eV in 3 of 11. One ordered boundary or interface at 0 K isn't a real one, which is more disordered and has many routes.", "lab_check": "This sort missed its lab check, of activation energies in metals. Differences between guests in one metal were off by 0.41 eV, or 148% of their measured size. Differences between metals' self-diffusion were off by 0.50 eV, or 54% of their measured size. Most guests' measurements are of the triple product, which includes segregation, and were compared with the route's top over the guest in the perfect crystal. The median of three of our higher-energy boundaries stood for a polycrystal. Each was taken in its easiest direction, though a real polycrystal needs the harder ones too.", "clean_boundary": {"method": "r²SCAN", "crystal": "fcc", "sigma": 3, "disorientation_deg": 60.0, "energy_J_m2": 0.508, "excess_volume_A": 0.34, "work_of_separation_J_m2": 1.65, "roomiest_hole_radius_A": 2.2, "roomiest_hole_radius_in_the_bulk_A": 2.0, "repeat_in_coincidence_cells": 1, "found_by": "A search of 2,424 trials on interatomic potentials, ranked by the learned PET-MAD, varied the grains' slide, the boundary's number of atoms and its repeat, at the crystal's composition. r²SCAN relaxed the lowest candidates, and this is the lowest of those that ended soundly, or the simplest that ties with it."}, "doubts": ["Some of these results are doubtful; see the notes after them."], "in_the_perfect_crystal": [{"defect": "B on a site", "searched": {"PET-MAD": {"starts": 5, "forms": 1}, "r²SCAN": {"forms": 1}}, "forms": [{"form": "A", "B": {"neighbours_A": {"Al": [2.1, 2.1, 2.1, 2.1, 2.22]}, "next_atom_beyond_those_A": 3.39, "Voronoi_volume_A3": 13.4, "from_the_nearest_Al_site_A": 1.82}, "over_the_lowest_form_eV": {"r²SCAN": 0.0}}], "lowest_form_over_the_lowest_state_of_B_here_eV": {"r²SCAN": 0.62}}, {"defect": "B as an interstitial", "searched": {"PET-MAD": {"starts": 19, "forms": 1, "paths": 3}, "r²SCAN": {"forms": 1, "paths": 1}}, "forms": [{"form": "A", "B": {"neighbours_A": {"Al": [2.12, 2.12, 2.12, 2.12, 2.12, 2.12]}, "next_atom_beyond_those_A": 3.52, "Voronoi_volume_A3": 9.5}, "over_the_lowest_form_eV": {"r²SCAN": 0.0}}], "lowest_form_over_the_lowest_state_of_B_here_eV": {"r²SCAN": 0.0, "PBEsol": 0.0, "RPBE": 0.0}, "main_hops": [{"hop": 1, "between_forms": ["A", "A"], "atoms_that_move_A": [["B", 2.82]], "B_at_the_top": {"neighbours_A": {"Al": [1.97, 1.97, 2.31, 2.31, 2.31, 2.31]}, "next_atom_beyond_those_A": 3.18, "Voronoi_volume_A3": 10.5}, "top_over_its_two_ends_eV": {"r²SCAN": [1.02, 1.02]}, "top_over_the_lowest_form_eV": {"r²SCAN": 1.02}}], "lowest_route_in_any_direction": {"hops_in_a_repeat": 1, "repeat_A": 2.83, "highest_hop": 1, "migration_barrier_eV": {"r²SCAN": 1.02, "PBEsol": 0.89, "RPBE": 0.84}}}], "at_the_boundary": [{"defect": "B on a site", "searched": {"PET-MAD": {"starts": 26, "forms": 12}, "r²SCAN": {"forms": 4}}, "forms": [{"form": "A", "B": {"height_A": 0.62, "neighbours_A": {"Al": [2.18, 2.21, 2.22, 2.29, 2.29, 2.47, 2.47]}, "next_atom_beyond_those_A": 3.33, "Voronoi_volume_A3": 11.5, "from_the_nearest_Al_site_A": 1.9}, "over_the_lowest_form_eV": {"r²SCAN": 0.0}}], "lowest_form_over_the_lowest_state_of_B_here_eV": {"r²SCAN": 0.47, "PBEsol": 0.57, "RPBE": 0.45}}, {"defect": "B as an interstitial", "searched": {"PET-MAD": {"starts": 85, "forms": 25, "paths": 419}, "r²SCAN": {"forms": 12, "paths": 8, "further_tops_looked_at": 44}}, "forms": [{"form": "A", "B": {"height_A": 0.38, "neighbours_A": {"Al": [2.25, 2.25, 2.25, 2.26, 2.26, 2.3, 2.31]}, "next_atom_beyond_those_A": 3.07, "Voronoi_volume_A3": 10.6}, "over_the_lowest_form_eV": {"r²SCAN": 0.0}}, {"form": "B", "B": {"height_A": 0.64, "neighbours_A": {"Al": [2.19, 2.19, 2.19, 2.21, 2.21, 2.21]}, "next_atom_beyond_those_A": 3.22, "Voronoi_volume_A3": 11.2}, "over_the_lowest_form_eV": {"r²SCAN": 0.04}}, {"form": "C", "B": {"height_A": 0.63, "neighbours_A": {"Al": [2.22, 2.24, 2.25, 2.3, 2.3, 2.33, 2.33]}, "next_atom_beyond_those_A": 3.01, "Voronoi_volume_A3": 10.8}, "over_the_lowest_form_eV": {"r²SCAN": 0.06}}, {"form": "D", "B": {"height_A": 0.64, "neighbours_A": {"Al": [2.21, 2.24, 2.24, 2.32, 2.32, 2.35, 2.36]}, "next_atom_beyond_those_A": 2.95, "Voronoi_volume_A3": 10.9}, "over_the_lowest_form_eV": {"r²SCAN": 0.07}}, {"form": "E", "B": {"height_A": 1.18, "neighbours_A": {"Al": [2.14, 2.14, 2.15, 2.15, 2.26, 2.26]}, "next_atom_beyond_those_A": 3.56, "Voronoi_volume_A3": 11.0, "Bader_charge_e": -3.55}, "over_the_lowest_form_eV": {"r²SCAN": 0.15}}, {"form": "F", "B": {"height_A": 0.21, "neighbours_A": {"Al": [2.1, 2.12, 2.12, 2.13, 2.14]}, "next_atom_beyond_those_A": 3.45, "Voronoi_volume_A3": 12.1}, "over_the_lowest_form_eV": {"r²SCAN": 0.31}}, {"form": "G", "B": {"height_A": 1.65, "neighbours_A": {"Al": [2.06, 2.1, 2.2, 2.22, 2.3, 2.32]}, "next_atom_beyond_those_A": 3.32, "Voronoi_volume_A3": 11.0}, "host_atoms_well_off_their_sites": 2, "over_the_lowest_form_eV": {"r²SCAN": 0.92}}], "lowest_form_over_the_lowest_state_of_B_here_eV": {"r²SCAN": 0.0, "PBEsol": 0.0, "RPBE": 0.0}, "main_hops": [{"hop": 1, "between_forms": ["E", "C"], "atoms_that_move_A": [["B", 1.1]], "B_at_the_top": {"height_A": 0.89, "neighbours_A": {"Al": [2.17, 2.18, 2.2, 2.21, 2.22]}, "next_atom_beyond_those_A": 2.69, "Voronoi_volume_A3": 11.6}, "top_over_its_two_ends_eV": {"r²SCAN": [0.1, 0.19]}, "top_over_the_lowest_form_eV": {"r²SCAN": 0.25}}, {"hop": 2, "between_forms": ["D", "F"], "atoms_that_move_A": [["B", 1.5]], "B_at_the_top": {"height_A": 0.43, "neighbours_A": {"Al": [2.1, 2.14, 2.16, 2.27]}, "next_atom_beyond_those_A": 2.56, "Voronoi_volume_A3": 11.8}, "top_over_its_two_ends_eV": {"r²SCAN": [0.41, 0.16]}, "top_over_the_lowest_form_eV": {"r²SCAN": 0.47}}, {"hop": 3, "between_forms": ["C", "G"], "atoms_that_move_A": [["B", 2.38], ["Al", 1.17]], "B_at_the_top": {"height_A": 1.41, "neighbours_A": {"Al": [2.09, 2.09, 2.2, 2.29, 2.39]}, "next_atom_beyond_those_A": 2.64, "Voronoi_volume_A3": 12.0}, "top_over_its_two_ends_eV": {"r²SCAN": [0.95, 0.09]}, "top_over_the_lowest_form_eV": {"r²SCAN": 1.01}}, {"hop": 4, "between_forms": ["G", "E"], "atoms_that_move_A": [["B", 4.1], ["Al", 1.58], ["Al", 0.98], ["Al", 0.95]], "B_at_the_top": {"height_A": 1.97, "neighbours_A": {"Al": [2.06, 2.08, 2.17, 2.2, 2.37, 2.41]}, "next_atom_beyond_those_A": 2.76, "Voronoi_volume_A3": 10.3}, "top_over_its_two_ends_eV": {"r²SCAN": [0.21, 0.98]}, "top_over_the_lowest_form_eV": {"r²SCAN": 1.13}}], "lowest_route_along_[1-10]": {"hops_in_a_repeat": 2, "repeat_A": {"[1-10]": 2.82, "[11-1]": 0.0}, "highest_hop": 2, "migration_barrier_eV": {"r²SCAN": 0.47, "PBEsol": 0.43, "RPBE": 0.38}}, "lowest_route_along_[11-1]": {"hops_in_a_repeat": 3, "repeat_A": {"[1-10]": 0.0, "[11-1]": 6.92}, "highest_hop": 4, "migration_barrier_eV": {"r²SCAN": 1.13, "PBEsol": 0.94, "RPBE": 0.85}}}], "result": {"in the perfect crystal": {"carried_in_r²SCAN_by": "B as an interstitial", "activation_energy_eV": {"r²SCAN": 1.02, "PBEsol": 0.89, "RPBE": 0.84}}, "along [1-10]": {"carried_in_r²SCAN_by": "B as an interstitial", "activation_energy_eV": {"r²SCAN": 0.47, "PBEsol": 0.43, "RPBE": 0.38}}, "along [11-1]": {"carried_in_r²SCAN_by": "B as an interstitial", "activation_energy_eV": {"r²SCAN": 1.13, "PBEsol": 0.94, "RPBE": 0.85}}, "segregation_energy_eV_negative_if_bound": {"r²SCAN": -0.88, "PBEsol": -0.68, "RPBE": -0.59}, "easiest_top_over_the_lowest_state_in_the_perfect_crystal_eV": {"r²SCAN": -0.41, "PBEsol": -0.25, "RPBE": -0.21}, "easiest_direction_less_the_perfect_crystal_eV": {"r²SCAN": -0.55, "PBEsol": -0.46, "RPBE": -0.46}, "agreement": "The methods agree on the sign. In r²SCAN, PBEsol and RPBE the activation energy is lower along the boundary. They span 0.09 eV, or 16% of the largest.", "with_the_segregation_energy_counted": {"about": "That difference plus the segregation energy is the change in the activation energy of the flux of B, while it's dilute and in equilibrium with the perfect crystal. A strongly bound one soon fills its sites, and then gains less.", "easiest_direction_less_the_perfect_crystal_eV": {"r²SCAN": -1.42, "PBEsol": -1.14, "RPBE": -1.05}, "agreement": "The methods agree on the sign. In r²SCAN, PBEsol and RPBE that flux has a lower activation energy along the boundary. They span 0.37 eV, or 26% of the largest."}, "log10_rates": {"about": "The common logarithm of (kT/h) exp(−E/kT), per second, with that activation energy as E. The prefactor is assumed, and entropies and correlation are left out, so it may be off by a few powers of ten.", "at_100_C": {"easiest direction": {"r²SCAN": 6.5, "PBEsol": 7.1, "RPBE": 7.8, "spread": 1.3}, "perfect crystal": {"r²SCAN": -0.9, "PBEsol": 0.9, "RPBE": 1.5, "spread": 2.4}}, "at_400_C": {"easiest direction": {"r²SCAN": 9.6, "PBEsol": 9.9, "RPBE": 10.3, "spread": 0.7}, "perfect crystal": {"r²SCAN": 5.5, "PBEsol": 6.5, "RPBE": 6.9, "spread": 1.4}}}}, "structures": {"of": "B as an interstitial, at the boundary, relaxed in r²SCAN", "cell_A": [[5.6493, 6.9189, 0.0], [-5.6493, 6.9189, 0.0], [0.0, 0.0, 26.7754]], "boundary_at_z_A": 13.39, "symbols": "Al Al Al Al Al Al Al Al Al Al Al Al Al Al Al Al Al Al Al Al Al Al Al Al Al Al Al Al Al Al Al Al Al Al Al Al Al Al Al Al Al Al Al Al Al Al Al Al Al Al Al Al Al Al Al Al Al Al Al Al Al Al Al Al Al Al Al Al Al Al Al Al Al Al Al Al Al Al Al Al Al Al Al Al Al Al Al Al Al Al Al Al Al Al Al Al Al Al Al Al Al Al Al Al Al Al Al Al Al Al Al Al Al Al Al Al Al Al Al Al Al Al Al Al Al Al Al Al B", "lowest_form_A": [[-0.71, 11.77, 0.65], [-2.12, 9.58, 1.68], [-2.12, 13.43, 25.64], [-0.71, 8.85, 26.27], [2.12, 4.85, 0.65], [0.71, 2.66, 1.68], [0.71, 6.51, 25.64], [2.12, 1.93, 26.27], [2.12, 11.77, 0.65], [0.71, 9.58, 1.68], [0.71, 13.43, 25.64], [2.12, 8.85, 26.27], [4.94, 11.77, 0.65], [3.53, 9.58, 1.68], [3.53, 13.43, 25.64], [4.94, 8.85, 26.27], [-0.71, 7.25, 2.2], [-2.12, 11.93, 3.14], [-0.71, 9.61, 4.05], [-2.12, 7.3, 4.74], [-0.71, 11.93, 5.59], [-2.13, 9.62, 6.44], [-0.72, 7.32, 7.21], [-2.13, 11.94, 8.03], [-0.73, 9.63, 8.86], [-2.14, 7.33, 9.7], [-0.74, 11.94, 10.48], [-2.14, 9.65, 11.33], [-0.75, 7.36, 12.17], [-2.14, 12.01, 12.91], [-2.13, 8.81, 14.1], [-0.73, 11.1, 15.07], [-2.15, 13.43, 15.58], [-0.72, 8.77, 16.55], [-2.14, 11.08, 17.44], [-0.73, 13.4, 18.15], [-2.13, 8.78, 19.0], [-0.72, 11.11, 19.85], [-2.13, 13.42, 20.64], [-0.72, 8.81, 21.45], [-2.12, 11.13, 22.28], [-0.71, 13.44, 23.11], [-2.12, 8.82, 23.87], [-0.7, 11.14, 24.7], [2.12, 0.33, 2.19], [0.7, 5.01, 3.14], [2.12, 2.69, 4.04], [0.71, 0.38, 4.74], [2.11, 5.02, 5.59], [0.7, 2.7, 6.44], [2.11, 0.4, 7.23], [0.69, 5.02, 8.03], [2.1, 2.73, 8.9], [0.7, 0.41, 9.7], [2.1, 5.07, 10.44], [0.7, 2.73, 11.33], [2.1, 0.32, 12.19], [0.68, 5.09, 12.91], [0.68, 1.9, 14.1], [2.09, 4.16, 15.08], [0.68, 6.51, 15.59], [2.09, 1.84, 16.58], [0.68, 4.16, 17.44], [2.1, 6.48, 18.13], [0.68, 1.86, 19.0], [2.1, 4.19, 19.85], [0.7, 6.5, 20.64], [2.11, 1.89, 21.44], [0.7, 4.2, 22.28], [2.11, 6.52, 23.12], [0.7, 1.9, 23.87], [2.12, 4.21, 24.71], [2.12, 7.25, 2.2], [0.71, 11.92, 3.14], [2.12, 9.61, 4.04], [0.7, 7.3, 4.74], [2.12, 11.94, 5.6], [0.7, 9.62, 6.44], [2.11, 7.32, 7.21], [0.69, 11.94, 8.04], [2.11, 9.62, 8.87], [0.68, 7.34, 9.68], [2.1, 11.92, 10.47], [0.68, 9.63, 11.3], [2.1, 7.36, 12.19], [0.66, 11.87, 12.89], [0.67, 8.93, 14.03], [2.09, 11.1, 15.06], [0.68, 13.41, 15.64], [2.09, 8.77, 16.52], [0.68, 11.08, 17.43], [2.09, 13.4, 18.16], [0.69, 8.78, 18.99], [2.1, 11.1, 19.85], [0.7, 13.42, 20.64], [2.1, 8.81, 21.44], [0.7, 11.12, 22.28], [2.12, 13.44, 23.12], [0.7, 8.82, 23.87], [2.12, 11.13, 24.71], [4.94, 7.25, 2.19], [3.53, 11.92, 3.14], [4.94, 9.61, 4.04], [3.53, 7.3, 4.74], [4.93, 11.93, 5.59], [3.52, 9.62, 6.45], [4.94, 7.32, 7.22], [3.52, 11.93, 8.04], [4.93, 9.63, 8.86], [3.52, 7.34, 9.68], [4.94, 11.94, 10.48], [3.53, 9.63, 11.3], [4.95, 7.37, 12.18], [3.53, 11.88, 12.89], [3.52, 8.92, 14.03], [4.92, 11.1, 15.07], [3.5, 13.41, 15.66], [4.91, 8.77, 16.55], [3.51, 11.08, 17.43], [4.93, 13.4, 18.16], [3.51, 8.78, 18.99], [4.92, 11.11, 19.84], [3.52, 13.42, 20.64], [4.93, 8.81, 21.44], [3.53, 11.12, 22.28], [4.94, 13.44, 23.11], [3.53, 8.82, 23.87], [4.95, 11.14, 24.7], [2.1, 3.27, 13.01]], "top_of_the_easiest_route_A": [[-0.71, 11.77, 0.65], [-2.12, 9.58, 1.68], [-2.12, 13.43, 25.64], [-0.71, 8.85, 26.27], [2.12, 4.85, 0.65], [0.71, 2.66, 1.68], [0.71, 6.51, 25.64], [2.12, 1.93, 26.27], [2.12, 11.77, 0.65], [0.71, 9.58, 1.68], [0.71, 13.43, 25.64], [2.12, 8.85, 26.27], [4.94, 11.77, 0.65], [3.53, 9.58, 1.68], [3.53, 13.43, 25.64], [4.94, 8.85, 26.27], [-0.72, 7.25, 2.19], [-2.14, 11.92, 3.13], [-0.72, 9.6, 4.04], [-2.15, 7.3, 4.73], [-0.75, 11.92, 5.58], [-2.16, 9.61, 6.44], [-0.76, 7.3, 7.2], [-2.19, 11.92, 8.03], [-0.78, 9.62, 8.86], [-2.18, 7.31, 9.65], [-0.79, 11.92, 10.45], [-2.21, 9.64, 11.26], [-0.83, 7.38, 12.24], [-2.16, 11.9, 12.9], [-2.02, 9.09, 14.04], [-0.66, 11.17, 15.08], [-2.09, 13.42, 15.66], [-0.67, 8.8, 16.57], [-2.1, 11.12, 17.44], [-0.67, 13.41, 18.16], [-2.09, 8.81, 19.02], [-0.68, 11.12, 19.85], [-2.1, 13.43, 20.64], [-0.68, 8.82, 21.45], [-2.1, 11.13, 22.28], [-0.68, 13.44, 23.12], [-2.1, 8.83, 23.88], [-0.68, 11.14, 24.7], [2.11, 0.33, 2.18], [0.68, 5.0, 3.14], [2.1, 2.69, 4.04], [0.68, 0.38, 4.73], [2.08, 5.0, 5.59], [0.66, 2.69, 6.44], [2.07, 0.39, 7.2], [0.64, 5.0, 8.04], [2.04, 2.7, 8.86], [0.59, 0.39, 9.6], [2.03, 5.02, 10.48], [0.62, 2.74, 11.34], [1.95, 0.41, 11.92], [0.64, 5.07, 12.9], [0.84, 1.83, 14.03], [2.09, 4.18, 15.05], [0.74, 6.51, 15.66], [2.16, 1.89, 16.59], [0.71, 4.18, 17.43], [2.14, 6.49, 18.17], [0.73, 1.88, 19.0], [2.14, 4.2, 19.85], [0.73, 6.51, 20.65], [2.13, 1.9, 21.45], [0.73, 4.21, 22.28], [2.14, 6.52, 23.12], [0.72, 1.91, 23.87], [2.14, 4.22, 24.7], [2.11, 7.24, 2.19], [0.69, 11.92, 3.14], [2.1, 9.6, 4.04], [0.68, 7.29, 4.73], [2.08, 11.93, 5.59], [0.66, 9.6, 6.44], [2.06, 7.3, 7.22], [0.64, 11.91, 8.03], [2.05, 9.61, 8.88], [0.62, 7.32, 9.7], [2.04, 11.9, 10.46], [0.62, 9.61, 11.32], [2.05, 7.33, 12.18], [0.65, 11.9, 12.87], [0.74, 8.88, 14.06], [2.12, 11.02, 15.05], [0.82, 13.43, 15.61], [2.15, 8.77, 16.56], [0.74, 11.1, 17.45], [2.15, 13.42, 18.14], [0.73, 8.8, 19.01], [2.15, 11.12, 19.85], [0.73, 13.43, 20.64], [2.14, 8.82, 21.44], [0.73, 11.13, 22.28], [2.14, 13.44, 23.12], [0.72, 8.82, 23.87], [2.14, 11.14, 24.7], [4.93, 7.25, 2.19], [3.51, 11.92, 3.13], [4.92, 9.6, 4.04], [3.5, 7.29, 4.73], [4.9, 11.92, 5.59], [3.49, 9.61, 6.44], [4.87, 7.31, 7.2], [3.47, 11.92, 8.04], [4.87, 9.63, 8.88], [3.45, 7.31, 9.69], [4.85, 11.95, 10.51], [3.46, 9.63, 11.34], [4.86, 7.3, 12.15], [3.44, 12.02, 12.94], [3.57, 8.82, 14.06], [4.95, 11.03, 15.02], [3.63, 13.4, 15.7], [4.99, 8.75, 16.52], [3.55, 11.1, 17.42], [4.98, 13.42, 18.19], [3.56, 8.79, 19.0], [4.97, 11.11, 19.85], [3.55, 13.42, 20.66], [4.96, 8.82, 21.44], [3.56, 11.13, 22.28], [4.97, 13.44, 23.12], [3.55, 8.82, 23.87], [4.97, 11.14, 24.7], [2.82, 0.18, 13.82]]}, "notes_on_the_results": {"doubts": ["For B as an interstitial, at the boundary: its highest hop along [11-1] moves 4 atoms at once, by 7.6 Å in all, in a cell only 8.9 Å wide, so its barrier may depend on that width."]}, "run_times": ["search for forms and paths on the learned potential PET-MAD, 20 runs (108 to 129 atoms): 1 to 2,836 s each on 8 vCPUs (AMD EPYC 9755).", "search for forms and paths on the learned potential PET-MAD, 2 runs (128 to 129 atoms): 26 to 4,648 s each on 16 vCPUs (AMD EPYC 9755).", "force constants on the learned potential PET-MAD, from which DFT's optimiser starts, 12 runs (128 to 129 atoms): 51 to 184 s each on 8 vCPUs (AMD EPYC 9755).", "r²SCAN relaxations of forms, paths and saddles in the DFT code, 19 runs (128 to 129 atoms): 7 to 146 s each on one H100.", "r²SCAN single point, with a search for lower electronic states, in the DFT code, 15 runs (108 to 129 atoms): 12 to 25 s each on one H100.", "PBEsol stresses of the perfect crystal, for its lattice, in the DFT code (1 atoms): 4 s on 16 vCPUs (AMD EPYC).", "PBEsol single point, with a search for lower electronic states, in the DFT code, 8 runs (108 to 129 atoms): 11 to 17 s each on one H100.", "RPBE stresses of the perfect crystal, for its lattice, in the DFT code (1 atoms): 4 s on 16 vCPUs (AMD EPYC).", "RPBE single point, with a search for lower electronic states, in the DFT code, 8 runs (108 to 129 atoms): 11 to 14 s each on one H100.", "r²SCAN single point, with a search for lower electronic states, in the DFT code (128 atoms): 12 s on one H200.", "PBEsol single point, with a search for lower electronic states, in the DFT code (128 atoms): 16 s on one H200.", "RPBE single point, with a search for lower electronic states, in the DFT code (128 atoms): 12 s on one H200.", "r²SCAN relaxations of forms, paths and saddles in the DFT code, 3 runs (108 to 109 atoms): 123 to 218 s each on 8 vCPUs (AMD EPYC 9755).", "r²SCAN single point, with a search for lower electronic states, in the DFT code (108 atoms): 95 s on 8 vCPUs (AMD EPYC).", "PBEsol single point, with a search for lower electronic states, in the DFT code (108 atoms): 39 s on 8 vCPUs (AMD EPYC).", "RPBE single point, with a search for lower electronic states, in the DFT code (108 atoms): 50 s on 8 vCPUs (AMD EPYC)."]}